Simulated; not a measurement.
{"formula": "Na2BaMg(PO4)2", "space_group": "P-3", "property": "refractive index and optical absorption", "method": {"name": "r²SCAN by independent particles, moved to HSE06's gap, without excitons, local fields, phonons or spin–orbit coupling", "program": "dft", "known_error": "In our tests on 54 crystals with direct gaps over 1.2 eV, it missed the refractive index measured below the gap by 3% on average, while Abbe numbers were about a quarter too high, and absorption near the edge was often only half the measured."}, "notes": ["The onsets share the error of HSE06's gap. In our tests on 19 crystals other than halides to which it gave over 6 eV, HSE06 missed the measured gap, mostly an edge of absorption, by 0.65 eV on average, and was usually too narrow.", "Coordinates of k are in the reciprocal axes of the conventional cell.", "The remaining notes are on the crystal's structure and ground state.", "The gap in r²SCAN is typically 20 to 30% too narrow, by our tests."], "structure": {"cell": {"a": 5.299, "c": 6.966}, "sites": [["Na", "2d", "1/3", "2/3", 0.3203], ["Ba", "1a", 0, 0, 0], ["Mg", "1b", 0, 0, 0.5], ["P", "2d", "1/3", "2/3", 0.7563], ["O", "2d", "1/3", "2/3", 0.9754], ["O", "6g", 0.1282, 0.3565, 0.678]], "relaxed_in": "r²SCAN", "starting_structure": "a measured one from the Crystallography Open Database"}, "values": {"refractive_index_at_long_wavelengths": 1.64, "electronic_permittivity": 2.67, "refractive_index_at_589_nm": 1.65, "refractive_index_at_589_nm_by_polarisation": {"across c": 1.64, "along c": 1.66}, "birefringence_at_long_wavelengths": 0.015, "birefringence_at_589_nm": 0.015, "abbe_number": 76, "onset_of_direct_absorption_at_1_per_μm_eV": 7.64, "onset_above_band_gap_eV": 0.55, "onset_of_direct_absorption_at_10_per_μm_eV": 8.55, "direct_absorption_at_589_nm_per_μm": 0, "efficiency_of_an_ideal_solar_cell_0.5_μm_thick_by_direct_absorption_percent": 0.0}, "ground_state": {"method": "r²SCAN", "program": "dft", "energy_above_hull_meV_per_atom": 0, "magnetic_order": "none"}, "notes_on_the_results": {"notes": ["Every transition is moved up by 1.05 eV, which makes the least direct gap 7.37 eV, as in HSE06. The band gap in HSE06 is 7.09 eV, and without phonons nothing is absorbed between the two.", "The transition across r²SCAN's least direct gap, at a point near k = (0, 0, 0.06), is weak: its Kane energy 2|p|²/m is 0.59 eV, as a mean over polarisations (0.89 across c and 0.00 along c). That is summed over the 2 transitions within about 0.03 eV of the lowest. The first transition at that point whose mean Kane energy is 1 eV or more lies 1.08 eV higher.", "Some polarisation reaches 1 per μm at 7.48 eV, and at 8.49 eV all of them do, a spread of 1.01 eV. By axis, it is first reached at 7.48 eV across c and 8.49 eV along c.", "Up to 14 eV, the mean ε₂, smoothed, has peaks of 2.2 at 9.5 eV, 3.3 at 10.8 eV and 2.9 at 13.5 eV."]}, "run_times": {"this_property": ["HSE06 single point with band energies (14 atoms, 36 k-points, bands at 4 k-points): 18 s on 16 vCPUs (AMD EPYC).", "r²SCAN single point with independent-particle optics, 2 runs (14 atoms, 108 k-points): 10 s (1 k-point for the optics, 33 empty bands) and 11 min (47 empty bands) on 4 vCPUs (AMD EPYC).", "Together these used 48 vCPU-minutes."]}}